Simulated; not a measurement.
{"formula": "ZrTe2S", "space_group": "P2_1/m", "property": "band gap", "method": {"name": "HSE06, without phonons or spin–orbit coupling, but for the values that name the coupling", "program": "dft", "known_error": "In our tests HSE06 closed several narrow gaps, of up to 0.3 eV, and an optical one of 0.75 eV. A zero can also be false where the real crystal has a lower symmetry."}, "notes": ["The calculation keeps the crystal's symmetry, so it could miss a gap that needs orbitals or charges to order, or atoms to pair."], "structure": {"cell": {"a": 5.899, "b": 3.81, "c": 10.016, "beta": 102.39}, "sites": [["Zr", "2e", 0.2325, 0.25, 0.1337], ["Te", "2e", 0.4364, 0.25, 0.6995], ["Te", "2e", 0.8846, 0.25, 0.6567], ["S", "2e", 0.7825, 0.25, 0.0416]], "relaxed_in": "r²SCAN+rVV10", "starting_structure": "a calculated one from the Open Quantum Materials Database"}, "values": {"band_gap_eV": 0.0, "band_gap_with_spin_orbit_eV": 0.0}, "ground_state": {"method": "r²SCAN+rVV10", "program": "dft", "energy_above_hull_meV_per_atom": 55, "band_gap_eV": 0.0, "band_gap_with_spin_orbit_eV": 0.0, "magnetic_order": "none"}, "notes_on_the_results": {"notes": ["The valence and conduction bands overlap, by at least 0.41 eV.", "When HSE06 is made self-consistent with spin–orbit coupling, any gap is still under 0.05 eV."]}, "run_times": {"this_property": ["HSE06 single point with band energies (8 atoms, 72 k-points, bands at 5 k-points): 25 s on 16 vCPUs (AMD EPYC).", "HSE06+SOC single point with band energies (8 atoms, 72 k-points, bands at 3 k-points): 2.2 min on 32 vCPUs (AMD EPYC).", "Together these used 77 vCPU-minutes."]}}